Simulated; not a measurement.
{"formula": "YAg2Al2", "space_group": "P4/nmm", "property": "electric field gradients and quadrupole couplings", "method": {"name": "r²SCAN", "program": "dft", "known_error": "In our tests on 74 crystals, 83 quadrupole couplings of various elements lay typically 10% from the measured ones, and within 25% four times in five, though small ones can be far off."}, "notes": ["The gradients are for atoms at rest. Vzz is the tensor's principal value of largest size. A coupling is the size of eQVzz/h, for the isotope's tabulated quadrupole moment Q (Stone, IAEA, INDC(NDS)-0833, 2021). A site's number counts its element's sites in the structure's order."], "caution": "Some of these results are doubtful; see the notes after them.", "values": {"sites": {"Y": {"Vzz_1e21_V_per_m2": 3.54, "asymmetry": 0.0}, "Ag1": {"Vzz_1e21_V_per_m2": -3.05, "asymmetry": 0.0}, "Ag2": {"Vzz_1e21_V_per_m2": 2.24, "asymmetry": 0.0}, "Al1": {"Vzz_1e21_V_per_m2": -0.68, "asymmetry": 0.0, "Vzz_axis": "along c", "isotope": "27Al", "quadrupole_coupling_size_MHz": 2.42, "highest_NQR_line_MHz": 0.725}, "Al2": {"Vzz_1e21_V_per_m2": 0.03}}}, "structure": {"origin_choice": 2, "cell": {"a": 4.262, "c": 10.892}, "sites": [["Y", "2c", 0.25, 0.25, 0.2517], ["Ag", "2a", 0.75, 0.25, 0], ["Ag", "2c", 0.25, 0.25, 0.6358], ["Al", "2b", 0.75, 0.25, 0.5], ["Al", "2c", 0.25, 0.25, 0.8637]], "relaxed_in": "r²SCAN", "starting_structure": "a calculated one from the Alexandria database"}, "ground_state": {"method": "r²SCAN", "program": "dft", "energy_above_hull_meV_per_atom": 53, "magnetic_order": "none"}, "notes_on_the_results": {"notes": ["At Al2, a coarser mesh of k-points changes the gradient by 40%.", "By Löwdin's projections, Al1's p orbital along the axis of Vzz holds 0.95 electrons, and the two across it 0.80 each on average; Al2's p orbital along the axis of Vzz holds 0.86 electrons, and the two across it 0.92 each on average. These counts move charge from anions to cations, so they compare only between sites with like neighbours, and to about 0.03 electron. In our tests an imbalance of under 0.2 electron followed the gradient poorly.", "At Y, Ag1 and Ag2, a coarser mesh of k-points may change the gradient by up to a quarter, or by 0.04 × 10²¹ V/m² where it is small.", "At Al2 the asymmetry comes out as 0.00, with Vzz along c (towards a neighbouring Ag), and 27Al's coupling and highest NQR line as 0.118 and 0.035 MHz. Only Vzz is given as a value, and it shows only that the gradient is near zero, since in a metal so small a one may be mostly the k-mesh's noise."]}, "run_times": {"this_property": ["r²SCAN single point with electric field gradients, 2 runs (10 atoms): 8 s (968 k-points) and 12 s (1,960 k-points) on 16 vCPUs (AMD EPYC).", "r²SCAN single point (10 atoms, 432 k-points): 16 s on 4 vCPUs (AMD EPYC).", "Together these used 6.4 vCPU-minutes."]}}